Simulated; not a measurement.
{"series": "On the (110) face of a rutile dioxide, a metal atom takes 3 hfac", "what_changes": "the compound", "about": "These values are gathered from the members' own records, and the series may have further members that aren't given here. A pair of members is compared in the methods that have both. The methods disagree on it if two put it in opposite orders, each by more than any stated margin, and it's otherwise too close to tell if one is within that margin. Signs are counted likewise. A percentage is null where the mean size is within the margin. Agreement between methods doesn't show that they're right.", "quantities": [{"quantity": "the energy to take up the last ligand from its acid, in eV", "methods_and_checks": ["A model of a step in thermal atomic layer etching. Materials and reagents are varied systematically, so this pair needn't be a known or workable etch. Each value is the energy of its equation's right side less the left, so a large positive one is a very unfavourable step. What isn't in square brackets is a gas. Each gas is the one written molecule, though some would condense or form dimers, as those of Al and Ga do strongly. Plane-wave PAW DFT, with no zero-point terms. Learned potentials proposed the structures, r²SCAN+rVV10 converged them, and any other method is a single point on those. RPBE has no dispersion term, so can put a state that dispersion binds, as it does a large adsorbed molecule, far too high. This sort missed our check against whether acetylacetone etches oxide powders continuously, a little or not at all, which tests only an order. Over 9 cases, the energy of an atom's whole removal from one flat face in r²SCAN+rVV10 put 7 of 20 like pairs (35%) in the measured order, where the mark was 75% and chance gives 50%. So these energies alone don't tell which oxides an acid etches. No other acid was tested. Split afterwards, 4 of 6 pairs of one valence were right, but only 3 of the other 14. The likely reason is that these energies lack the entropy of the gas that is used up, and so favour a metal that takes more ligands. With two or more ligands on the atom, one search alone can miss a far lower form. "], "members": [{"member": "GeO₂", "note": "[Ge with 2 hfac, 2 H] + Hhfac → [Ge with 3 hfac, 3 H]. With 2 hfac, the Ge atom has moved 2.2 Å from its site, and is already partly removed. With 3 hfac, the Ge atom has moved 6.0 Å from its site, and is already partly removed. hfac is hexafluoroacetylacetonate. By a learned potential, the surface with 2 hfac on its Ge atom and 2 H on its O atoms is metastable by about 2.3 eV. Its own record lists a doubt.", "r²SCAN+rVV10": -1.14, "HSE06-D3(BJ)": -0.88, "rev-vdW-DF2": -0.8, "RPBE": 0.33, "ωB97M-V": -1.21}, {"member": "TiO₂", "note": "[Ti with 2 hfac, 2 H] + Hhfac → [Ti with 3 hfac, 3 H]. With 3 hfac, the Ti atom has moved 2.3 Å from its site, and is already partly removed. hfac is hexafluoroacetylacetonate. By a learned potential, the surface with 3 hfac on its Ti atom and 3 H on its O atoms is metastable by about 1.4 eV. Its own record lists a doubt.", "r²SCAN+rVV10": -0.87, "HSE06-D3(BJ)": -0.34, "rev-vdW-DF2": -0.44, "RPBE": 1.5, "ωB97M-V": -0.73}], "agreement": {"margin": 0.03, "all methods but RPBE": {"on_each_member's_sign": {"agree": 2, "disagree": 0}, "on_each_pair's_order": {"agree": 1, "disagree": 0}}, "all methods": {"on_each_member's_sign": {"agree": 0, "disagree": 2}, "on_each_pair's_order": {"agree": 1, "disagree": 0}}, "HSE06-D3(BJ) against r²SCAN+rVV10": {"on_each_member's_sign": {"agree": 2, "disagree": 0}, "on_each_pair's_order": {"agree": 1, "disagree": 0}, "mean_difference": 0.395, "mean_absolute_difference_as_percent_of_the_mean_size": 39.3, "mean_absolute_difference_in_changes_between_members_as_percent_of_their_mean_size": 100.0}, "rev-vdW-DF2 against r²SCAN+rVV10": {"on_each_member's_sign": {"agree": 2, "disagree": 0}, "on_each_pair's_order": {"agree": 1, "disagree": 0}, "mean_difference": 0.385, "mean_absolute_difference_as_percent_of_the_mean_size": 38.3, "mean_absolute_difference_in_changes_between_members_as_percent_of_their_mean_size": 33.3}, "ωB97M-V against r²SCAN+rVV10": {"on_each_member's_sign": {"agree": 2, "disagree": 0}, "on_each_pair's_order": {"agree": 1, "disagree": 0}, "mean_difference": 0.035, "mean_absolute_difference_as_percent_of_the_mean_size": 10.4, "mean_absolute_difference_in_changes_between_members_as_percent_of_their_mean_size": 77.8}, "RPBE against r²SCAN+rVV10": {"on_each_member's_sign": {"agree": 0, "disagree": 2}, "on_each_pair's_order": {"agree": 1, "disagree": 0}, "mean_difference": 1.92, "mean_absolute_difference_as_percent_of_the_mean_size": 191.0, "mean_absolute_difference_in_changes_between_members_as_percent_of_their_mean_size": 333.3}}}]}